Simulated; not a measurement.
{"formula": "Ni6Pt2Ge", "space_group": "C2/m", "property": "magnetocrystalline anisotropy and orbital moments", "method": {"name": "r²SCAN with spin–orbit coupling, in the projected form, by second variation, summed by tetrahedra, without the spins' canting", "program": "dft", "known_error": "On 20 ferromagnetic metals in our tests, given their measured structures and orders, it had the measured easy direction for 16 and the anisotropy constant within a factor of two for 10, but another order can reverse its sign. r²SCAN has no unique form for spins that can tilt. On 60 random magnets with small cells, in the DFT code but with smearing, older PAW data and coarser k-meshes, the spin–orbit part in its multicollinear form, which we trust less, differed from the projected form's by a median of 21%, and had the other sign for 6."}, "notes": ["The anisotropy field is 2K/M, the magnetic hardness is √(K/μ₀M²), and the bound on the energy product is for a coercivity as large as that field.", "With so heavy an element, second variation can be a third off a self-consistent result.", "The anisotropy is for 0 K, and includes the dipolar energy. We haven't tested the orbital moments against measurements.", "An element's sites are numbered as they come in the structure.", "The remaining notes are on the crystal's structure and ground state.", "r²SCAN can give a metal moments that are too large, or that the real one lacks, and can choose the wrong order."], "values": {"anisotropy_constant_MJ_per_m3": 2.36, "anisotropy_energy_meV_per_magnetic_atom": 0.26, "easy_axis": "[−0.28 0 1]", "hard_axis": "[1 0 0.82]", "direction_is_clear_of_the_k_point_error": true, "anisotropy_field_T": 14, "magnetic_hardness_parameter": 4.06, "bound_on_the_energy_product_kJ_per_m3": 36, "spin_magnetisation_T": 0.42, "orbital_moments_μB": {"spins along [−0.28 0 1]": {"Ni1": 0.021, "Ni2": 0.04, "Ni3": 0.031, "Pt": 0.07}, "spins along b": {"Ni1": 0.025, "Ni2": 0.033, "Ni3": 0.01, "Pt": 0.083}}}, "structure": {"cell": {"a": 10.806, "b": 2.677, "c": 7.72, "beta": 104.57}, "sites": [["Ni", "4i", -0.0004, 0, 0.6849], ["Ni", "4i", 0.3331, 0, 0.1036], ["Ni", "4i", 0.3362, 0, 0.7886], ["Pt", "4i", 0.3415, 0, 0.4406], ["Ge", "2a", 0, 0, 0]], "relaxed_in": "r²SCAN", "starting_structure": "a calculated one from the Alexandria database"}, "ground_state": {"method": "r²SCAN", "program": "dft", "energy_above_hull_meV_per_atom": 82, "magnetic_order": "ferromagnetic"}, "notes_on_the_results": {"notes": ["Spin–orbit coupling is added to the collinear state by second variation. In r²SCAN the spin moments within atomic spheres are Ni1 0.73, Ni2 0.63, Ni3 0.53, Pt 0.26 μB.", "The easiest direction is [−0.28 0 1]. Spins along b cost 0.265 meV per magnetic atom more, and along [1 0 0.82], the hardest, 0.300. The barrier between the first two is K = 2.36 MJ/m³, to within about 0.15 from the k-points and how they are summed.", "In meV per magnetic atom, the energy along b less that along [−0.28 0 1] is made of +0.285 from spin–orbit coupling in second variation with smearing, −0.020 from removing the smearing and −0.001 from the dipolar fields between the atoms (without a sample's shape). Half the change in each element's spin–orbit energy is Ni +0.033, Pt +0.292, Ge −0.005. That splits what two elements cause together equally between them, and would add up to the first part if second order were exact.", "Orbital moments are means over a site's atoms, projected on orthogonalised (Löwdin) atomic orbitals, in second variation, and positive where parallel to the atom's spin.", "The dipolar part is summed over the spin density of the run without spin–orbit coupling. It leaves out each atom's field on itself, taking an atom to be all the points that lie nearest to it.", "In its projected form, r²SCAN sees the spin density only along the direction that is being tested, so a tilt of the spins away from that direction has no exchange field. Symmetry lets the spins cant when they lie along some of these directions. The projected form leaves out the energy of that canting, which can exceed the whole anisotropy, and reverse its sign.", "The finest k-mesh has 10,800 points. The directions' energies are summed on it by tetrahedra, which have no smearing but converge more slowly with the k-mesh. The density, the spin and orbital moments and the elements' shares have a Gaussian smearing of 0.1 eV. The PAW data and the cutoff, of 627 eV, are the defaults of the DFT code."]}, "run_times": {"this_property": ["r²SCAN single point (9 atoms, 400 k-points, spin-polarised): 33 s on 8 vCPUs (Intel Xeon).", "NumPy and SciPy, dipolar sum over the spin density: 4 s on 8 vCPUs (Intel Xeon).", "r²SCAN single point with force-theorem magnetic anisotropy, continued from the converged state, 2 runs (9 atoms, 400 k-points, spin-polarised): 4.8 min (3,200-point k-mesh for the non-self-consistent bands) and 13 min (10,800-point k-mesh for the non-self-consistent bands) on 8 vCPUs (Intel Xeon).", "Together these used 2.5 vCPU-hours."]}}